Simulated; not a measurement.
{"formula": "CaLaCo4B4", "space_group": "P4/mmm", "property": "Bader charges", "method": {"name": "r²SCAN, with Bader's analysis of the density", "program": "our DFT code", "known_error": "In our tests on over 100 crystals, our DFT code's and VASP's mean charges of an element differed by 0.01 e in the median, and by about 0.3 e at most, in perchlorates, where our DFT code's match a calculation with all the electrons."}, "notes": ["A Bader charge is not an oxidation state: in a salt it's usually smaller, and in an alloy it also counts how the atoms share the space.", "Our own script averages the atoms' charges, and gives any maximum of the density on a bond between two like atoms of a non-metal or metalloid to those atoms.", "Electrons between the atoms, as in an electride, count as an atom's unless the density has a maximum there.", "The remaining notes are on the crystal's structure and ground state.", "r²SCAN puts the magnetic metals Cr, Fe and Co too low in energy beside many of their compounds, so one that has been made can seem unstable, most of all where that element is among its competing phases."], "structure": {"cell": {"a": 3.567, "c": 10.045}, "sites": [["Ca", "1a", 0, 0, 0], ["La", "1d", 0.5, 0.5, 0.5], ["Co", "4i", 0, 0.5, 0.2436], ["B", "2g", 0, 0, 0.3266], ["B", "2h", 0.5, 0.5, 0.1644]], "relaxed_in": "r²SCAN", "starting_structure": "a guess, made by putting other elements into another crystal's structure, and relaxing or resizing it with learned potentials"}, "values": {"mean_charges_e": {"Ca": 1.42, "La": 1.53, "Co": -0.16, "B": -0.58}, "mean_basin_volumes_Å3": {"Ca": 12.9, "La": 20.4, "Co": 11.8, "B": 11.8}}, "ground_state": {"method": "r²SCAN", "program": "our DFT code", "energy_above_hull_meV_per_atom": 3, "magnetic_order": "none"}, "run_times": {"this_property": ["Our DFT code, r²SCAN single point with Bader charges (10 atoms, 726 k-points): 40 s on 4 vCPUs (AMD EPYC)."]}}